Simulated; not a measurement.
{"subject": "Segregation of C to the coincidence interface of W(001) with TiN(001)", "series": ["Guests at the coincidence interface of W(001) with TiN(001), in which the guest changes", "C at the interfaces of W (bcc), in which the other material or the faces that meet changes"], "method": "Plane-wave PAW r²SCAN, at a cutoff of 510 eV, with no spin–orbit coupling, zero-point energy or entropy. The periodic cell has 143 sites and one guest for every 0.80 nm² of the interface, 9.0 Å from its images. Its size is fixed, and its second interface, whose atoms are held, is 14.6 Å away across the W. The learned potential PET-MAD proposed forms at the interface from 78 starts, and from more in a second search. r²SCAN relaxed 7 of those forms, mostly the likeliest to be lowest. The perfect crystal, in a cell of 128 sites, was searched likewise. The starts had the guest both on sites and in holes, and an atom that it replaces goes to the perfect crystal. The interface has more symmetry than the whole cell, so some of the forms that were relaxed may be near copies. Only the lowest of any that match is listed. A guest beside a vacancy wasn't tried, and a large one may lie lower there. Nor was it tried on the sites of the TiN or inside that, where it may lie lower. Relaxations ran to 0.015 eV/Å, looser than the program's default, on 5 k-points with a Gaussian smearing of 0.25 eV. Each energy is a single point on 30 k-points, at a smearing of 0.15 eV, with a search for lower electronic states, extrapolated to no smearing. In those the program solves a few k-points and interpolates to the rest, which isn't its default, and the search's trials take a coarser mesh. The other cells' meshes are about as dense. The other methods are such single points on r²SCAN's lowest structures, scaled to their own volume of W: PBEsol (480 eV, lengths × 0.9952) and RPBE (480 eV, lengths × 1.0091). Neighbours are an element's atoms up to 1.25 times as far as its nearest. A segregation energy is a form's energy less that of the guest's lowest form in the perfect crystal, so a negative one means that the interface binds it. Whether the guest would dissolve or precipitate isn't tested.", "known_errors": "In our tests on 6 cases at interfaces, twice the area moved the lowest segregation energy by 0.04 eV on average (8% of the mean size, and at most 0.11 eV), and the change in the work of separation by 0.07 eV on average (8% of the mean size, and at most 0.18 eV). Harder searches on other potentials found a form over 0.05 eV lower, in the bulk or at the interface, in none of 20 random cases, and on the faces in 4 of 20. None of those tests had a compound wire or SiO2. ", "lab_check": "Too few measurements could be compared to pass or fail our segregation energies at interfaces. Against the only one, a loosely measured enthalpy at Al's interface with Al₂O₃, r²SCAN bound the guest too weakly, by 57% of the measured size.", "clean_interface": {"method": "r²SCAN", "surface_cells_of_wire_and_partner": [8, 9], "angle_between_their_shortest_lattice_vectors_deg": 45.0, "wire_strain_percent": 0, "partner_principal_strains_percent": [-0.2, -0.2], "wire_thickness_A": 14.6, "partner_thickness_A": 8.7, "wire_atoms_in_a_full_layer": 8, "wire_atoms_added_at_the_interface": -1, "wires_outer_layers": [{"atoms": 7, "spacing_from_the_partners_first_layer_A": 2.14}], "pairs_across_the_interface": {"W-N": {"shortest_A": 2.17, "within_2.8_A": {"pairs_per_nm2": 8.7, "mean_A": 2.23}}, "W-Ti": {"shortest_A": 2.57, "within_3.86_A": {"pairs_per_nm2": 39.8, "mean_A": 3.21}}}, "work_of_separation_J_m2": 2.54, "parted_face": "The faces keep the interface's own arrangement or number of atoms, so they aren't both perfect.", "work_of_adhesion_against_a_perfect_face_J_m2": 2.47, "work_of_parting_one_layer_within_the_wire_J_m2": 5.62, "found_by": "learned potentials' searches over translations and the number of the wire's atoms, with the lowest forms relaxed in r²SCAN. The orientation and termination were chosen, and the interface was kept sharp."}, "in_the_perfect_crystal": [{"form": "interstitial", "r²SCAN": {"nearest_site_of_the_clean_cell_A": 1.58, "guest_to_neighbours_A": {"W": [1.93, 1.93, 2.2, 2.2, 2.2, 2.2]}, "guest_Voronoi_volume_A3": 9.3, "largest_move_of_the_host_A": 0.35, "guest_Bader_charge_e": -1.72}}, {"form": "in place of W", "r²SCAN": {"site_without_the_guest": {"neighbours": "14 W at a mean 2.92 Å", "Voronoi_volume_A3": 15.9}, "guest_off_that_site_A": 1.31, "guest_to_neighbours_A": {"W": [2.12, 2.14, 2.14, 2.14, 2.14]}, "guest_Voronoi_volume_A3": 13.2, "largest_move_of_the_host_A": 0.26, "guest_Bader_charge_e": -1.48, "above_the_lowest_eV": 1.44}}], "at_the_interface": [{"form": "interstitial, 1.1 Å from the plane", "r²SCAN": {"nearest_site_of_the_clean_cell_A": 1.61, "guest_to_neighbours_A": {"W": [1.94, 1.98, 2.16, 2.17], "Ti": [2.18]}, "guest_Voronoi_volume_A3": 11.1, "largest_move_of_the_host_A": 0.34, "guest_Bader_charge_e": -1.57, "segregation_energy_eV": -2.7}}, {"form": "interstitial, 1.1 Å from the plane", "r²SCAN": {"nearest_site_of_the_clean_cell_A": 1.61, "guest_to_neighbours_A": {"W": [1.95, 1.99, 2.16, 2.17], "Ti": [2.2]}, "guest_Voronoi_volume_A3": 11.2, "largest_move_of_the_host_A": 0.37, "guest_Bader_charge_e": -1.56, "segregation_energy_eV": -2.62}}, {"form": "interstitial, 1.1 Å from the plane", "r²SCAN": {"nearest_site_of_the_clean_cell_A": 1.64, "guest_to_neighbours_A": {"W": [1.96, 2.0, 2.16, 2.16], "Ti": [2.22]}, "guest_Voronoi_volume_A3": 11.2, "largest_move_of_the_host_A": 0.32, "guest_Bader_charge_e": -1.53, "segregation_energy_eV": -2.49}}, {"form": "in place of W, 2.0 Å from the plane", "r²SCAN": {"site_without_the_guest": {"neighbours": "1 N at a mean 2.17 Å, 7 W at a mean 2.87 Å and 3 Ti at a mean 2.94 Å", "Voronoi_volume_A3": 16.2}, "guest_off_that_site_A": 1.02, "guest_to_neighbours_A": {"Ti": [2.1], "W": [2.2, 2.2, 2.21, 2.29, 2.29]}, "guest_Voronoi_volume_A3": 11.3, "largest_move_of_the_host_A": 1.19, "guest_Bader_charge_e": -1.68, "segregation_energy_eV": -2.44}}, {"form": "interstitial, 0.8 Å from the plane", "r²SCAN": {"nearest_site_of_the_clean_cell_A": 1.74, "guest_to_neighbours_A": {"W": [2.01, 2.09, 2.11, 2.12], "Ti": [2.06], "N": [2.57, 2.65, 3.2]}, "guest_Voronoi_volume_A3": 10.8, "largest_move_of_the_host_A": 0.27, "guest_Bader_charge_e": -1.6, "segregation_energy_eV": -1.84}}, {"form": "interstitial, 0.9 Å from the plane", "r²SCAN": {"nearest_site_of_the_clean_cell_A": 1.78, "guest_to_neighbours_A": {"W": [2.01, 2.05, 2.06, 2.08], "Ti": [2.02], "N": [2.64, 2.7, 3.12, 3.23]}, "guest_Voronoi_volume_A3": 10.7, "largest_move_of_the_host_A": 0.25, "guest_Bader_charge_e": -1.6, "segregation_energy_eV": -1.82}}], "lowest_form": {"segregation_energy_eV": {"r²SCAN": -2.7, "PBEsol": -2.55, "RPBE": -2.45}, "agreement": "The methods agree on the sign. In r²SCAN, PBEsol and RPBE the interface binds the guest. They span 0.25 eV, or 9% of the largest."}, "cohesion": {"method": "The cell is parted between its two materials by 13 Å of vacuum, with a dipole correction, and relaxed. The change in the work of separation is the guest's energy on the faces less that in its lowest form at the interface (Rice and Wang's measure), so a positive one strengthens it and a negative one embrittles it. This is ideal brittle parting, with no plasticity, and it matters only as far as the guest gathers there. r²SCAN relaxed 4 of the potential's forms on the faces. The two materials stay joined at the cell's second interface.", "lab_check": "This sort missed its lab check, of the sign of a guest's effect on adhesion. With the guest in the lowest form that counted on either face, r²SCAN (in some cases r²SCAN+rVV10) had the right sign in 12 of 13 cases where it lowers a measured adhesion, and in 6 of 11 where it raises one (3 of 11 before we found values on oxides' faces unsound, and stopped counting them). With the guest kept on the wire's face those were 9 of 13 and 9 of 11. Most of the measurements are loose, and a bare face can be far more reactive than a real one.", "with_the_guest_on_the_face_of_the_wire": {"form": "added, 0.6 Å beyond the outermost plane of the face of W", "r²SCAN": {"guest_to_neighbours_A": {"W": [2.12, 2.14, 2.2, 2.2, 2.24]}, "largest_move_of_the_host_A": 0.25, "guest_Bader_charge_e": -1.52, "change_in_work_function_eV": -0.06, "segregation_energy_eV": -3.86}, "change_in_work_of_separation_eV_per_guest": {"r²SCAN": -1.16, "PBEsol": -1.09, "RPBE": -1.05}, "at_this_coverage": {"r²SCAN": {"J_m2": -0.23, "percent_of_the_clean_work": -9.1}}, "agreement": "The methods agree on the sign. In r²SCAN, PBEsol and RPBE it lowers the work of separation of the interface. They span 0.11 eV, or 9% of the largest."}, "with_the_guest_on_the_face_of_the_other_material": {"form": "added, 1.1 Å beyond the outermost plane of the face of TiN", "r²SCAN": {"guest_to_neighbours_A": {"N": [1.33]}, "largest_move_of_the_host_A": 0.24, "guest_Bader_charge_e": -0.25, "change_in_work_function_eV": 0.74, "segregation_energy_eV": 0.09}, "change_in_work_of_separation_eV_per_guest": {"r²SCAN": 2.79, "PBEsol": 2.9, "RPBE": 2.76}, "at_this_coverage": {"r²SCAN": {"J_m2": 0.56, "percent_of_the_clean_work": 21.9}}, "agreement": "The methods agree on the sign. In r²SCAN, PBEsol and RPBE it raises the work of this parting, which isn't the easiest. They span 0.14 eV, or 5% of the largest."}}, "structure": {"about": "The lowest form at the interface, relaxed in r²SCAN, in Å, from the guest outwards. The interface is normal to z.", "cell": [[6.338, 6.338, 0.0], [-6.338, 6.338, 0.0], [-0.325, -0.159, 23.253]], "atoms": "C 0.00 0.00 0.00; W -1.94 0.00 0.08; W 1.98 0.00 0.09; W 0.08 -1.60 -1.46; W 0.08 1.60 -1.46; Ti -0.14 0.00 2.18; N 1.93 0.00 2.22; N -0.20 2.06 2.26; N -0.20 -2.06 2.27; N -2.35 0.00 2.11; W -1.52 0.00 -3.12; W 1.67 0.00 -3.11; Ti 1.94 2.06 2.27; Ti 1.94 -2.06 2.26; W -1.55 -3.29 -0.02; W -1.54 3.29 -0.02; W 1.64 3.38 -0.02; W 1.64 -3.38 -0.02; W -3.12 -1.60 -1.57; W -3.12 1.60 -1.57; Ti -2.41 2.08 2.17; Ti -2.42 -2.08 2.17; W 3.26 -1.59 -1.55; W 3.26 1.59 -1.55; N -0.23 0.00 4.32; Ti 3.96 0.00 2.29; Ti 1.87 0.00 4.32; W -1.50 -3.17 -3.13; W -1.50 3.17 -3.13; Ti -0.25 2.14 4.24; Ti -0.25 -2.14 4.24; Ti -0.22 4.26 2.12; Ti -0.22 -4.26 2.12; W 1.66 -3.16 -3.16; W 1.66 3.17 -3.16; Ti -2.34 0.00 4.23; W 0.08 -1.58 -4.67; W 0.08 1.58 -4.67; Ti -4.51 0.00 2.05; N 1.84 4.17 2.01; N 1.84 -4.17 2.01; W 0.10 -4.76 -1.59; W 0.11 4.76 -1.58; N 4.04 -2.18 2.15; N 4.04 2.18 2.15; W 5.12 0.00 -0.03; N 1.89 2.12 4.31; N 1.89 -2.12 4.31; N -2.35 2.10 4.27; N -2.35 -2.10 4.28; W -4.67 0.00 -3.15; W 4.85 0.00 -3.15; W -3.08 -1.59 -4.72; W -3.08 1.59 -4.72; N 4.00 0.00 4.30; W 3.25 1.59 -4.70; W 3.25 -1.58 -4.70; N -0.22 4.23 4.23; N -0.22 -4.23 4.23; N -4.46 0.00 4.15; Ti 1.87 4.22 4.19; Ti 1.87 -4.22 4.21; Ti 4.05 -2.15 4.25; Ti 4.05 2.16 4.26; N 6.04 0.00 1.95; W -1.50 0.00 -6.28; Ti -0.23 -0.01 6.47; W 1.67 0.00 -6.27; N 1.88 0.00 6.40; W 0.08 -4.75 -4.73; W 0.08 4.75 -4.73; N -0.22 2.09 6.42; N -0.23 -2.09 6.43; N -2.34 0.00 6.36; Ti 1.86 2.15 6.41; Ti 1.85 -2.13 6.43; Ti -2.31 2.13 6.41; Ti -2.31 -2.11 6.43; W -1.50 -3.17 -6.28; W -1.50 3.17 -6.28; W 1.67 -3.17 -6.29; W 1.67 3.17 -6.29; Ti 6.11 0.00 4.18; Ti 4.02 -0.01 6.36; Ti -0.22 -4.18 6.40; Ti -0.21 4.19 6.41; Ti -4.47 -0.01 6.32; N 4.00 2.12 6.37; N 3.99 -2.11 6.38; W -4.67 0.00 -6.29; N 1.89 -4.23 6.35; N 1.90 4.23 6.36; W 4.84 0.00 -6.30; W 0.08 -1.58 -7.83; W 0.08 1.59 -7.85; W -3.09 -1.59 -7.87; W -3.09 1.59 -7.87; W 3.25 1.58 -7.87; W 3.26 -1.58 -7.87; Ti 1.96 0.07 8.44; Ti -2.42 0.07 8.41; N 6.12 0.00 6.32; N -0.23 -0.03 8.80; Ti -0.22 2.04 8.57; Ti -0.22 -2.08 8.58; N 1.86 2.18 8.54; N 1.85 -2.18 8.56; N -2.31 2.18 8.54; N -2.30 -2.17 8.57; W 0.08 -4.76 -7.89; W 0.08 4.76 -7.89; N -0.22 4.27 8.31; N -0.23 -4.27 8.35; N 4.03 0.00 8.54; W -1.51 0.01 -9.41; Ti 3.96 2.06 8.45; W 1.68 0.01 -9.41; Ti 3.93 -2.07 8.48; N -4.48 0.00 8.51; Ti 1.93 -4.28 8.45; Ti -4.38 -2.07 8.49; W -1.51 -3.18 -9.43; W -1.51 3.18 -9.44; W 1.68 -3.18 -9.43; W 1.67 3.18 -9.44; Ti 6.11 0.01 8.41; W -4.68 0.00 -9.45; W 4.85 0.00 -9.45; W 1.11 -0.21 10.81; W -1.60 -0.23 10.80; W 0.08 -1.61 -10.91; W 0.08 1.62 -10.98; W 1.37 2.88 10.67; W -1.85 2.88 10.68; W 1.32 -3.13 10.70; W -1.79 -3.14 10.72; W 4.47 -0.15 10.67; W -3.10 -1.58 -11.05; W -3.10 1.58 -11.07; W 3.27 -1.58 -11.05; W 3.27 1.58 -11.06; W -4.94 -0.15 10.67; W 0.09 -4.75 -11.09; W 0.09 4.75 -11.10"}, "run_times": ["relaxations with the learned potential PET-MAD, which propose the guest's sites, 4 runs (128 to 143 atoms): 58 to 232 s each on 16 vCPUs (AMD EPYC, Intel Xeon).", "r²SCAN relaxation, 13 runs (128 to 144 atoms): 126 to 1,027 s each on 8 vCPUs (AMD EPYC, Intel Xeon).", "r²SCAN single point, with a search for lower electronic states, in the DFT code, 4 runs (128 to 143 atoms): 486 to 774 s each on 16 vCPUs (AMD EPYC, Intel Xeon).", "PBEsol stresses of the perfect crystal, for its lattice, in the DFT code (1 atoms): 4 s on 16 vCPUs (AMD EPYC).", "PBEsol single point, with a search for lower electronic states, in the DFT code, 7 runs (129 to 144 atoms): 18 to 63 s each on one H100.", "PBEsol single point, with a search for lower electronic states, in the DFT code (128 atoms): 142 s on 16 vCPUs (Intel Xeon).", "RPBE stresses of the perfect crystal, for its lattice, in the DFT code (1 atoms): 5 s on 16 vCPUs (AMD EPYC).", "RPBE single point, with a search for lower electronic states, in the DFT code, 8 runs (128 to 144 atoms): 15 to 46 s each on one H100.", "r²SCAN single point, with a search for lower electronic states, in the DFT code, 10 runs (143 to 144 atoms): 47 to 81 s each on one H100.", "r²SCAN relaxation, 5 runs (143 to 144 atoms): 21 to 33 s each on one H100.", "r²SCAN relaxation (143 atoms): 1,565 s on 16 vCPUs (Intel Xeon)."]}